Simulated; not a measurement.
{"material": "amorphous Hf₁O₁.₂₂N₀.₅₂ on GaN", "family": "amorphous insulators on GaN and silicon carbide", "design": {"channel": "GaN", "host": "Hf", "guest": null, "share": 0.4, "nitrogen": 0.3}, "what": "one cell of amorphous Hf₁O₁.₂₂N₀.₅₂", "formula": "Hf38N20O46", "method": "Quenched from the melt with the learned potential PET-MAD, which also gave the vibrations, and relaxed with its cell in r²SCAN (our DFT code). The gap with vibrations is from one snapshot, so its difference from the gap at rest is noisy. A gap is at Γ. It passes over one filled level for every 20 anions, and up to as many empty ones that are spread over fewer than ten atoms. The optical permittivity is from r²SCAN in VASP.", "check_against_measurements": {"summary": "Barriers for holes were compared with 18 photoemission values from three groups, mostly of simple oxides on GaN. A change of insulator within one group's values was 0.63 eV off, against 1.03 eV for predicting no change, but among the metal oxides alone it was hardly better than predicting no change. Barriers for electrons failed the same check (1.6 eV off, no better than no change), and oxynitrides, the interface's own dipole and the other properties are unchecked.", "properties": {"barrier for holes": {"bar": "missed, with an error in a change of 0.63 eV, where 0.5 was allowed and predicting no change gives 1.03", "least_change_taken_as_resolved": "0.65 eV"}}, "failed": {"barrier for electrons": "an error in a change of 1.63 eV, against a bar of 0.50 and 1.60 for predicting no change"}}, "caveats": ["The hybrid's gaps of these glasses can miss those of real films by about 2 eV either way. Silica's is 9.9 eV against a measured 8.9 (Afanas'ev and Stesmans, 2000), and MgO's barriers on GaN are 2.3 eV for holes and 0.1 for electrons, against a measured 1.2 and 2.8 (Supardan and colleagues, 2019)."], "caution": "Some of these results are doubtful; see the notes after them.", "quench_ps": 13.8, "partly_crystallised": false, "density_g_cm3": 9.836, "optical_permittivity_zz": 5.28, "gap_ev": {"r2scan": 3.299, "hse06": 4.13, "dielectric_dependent_pbe0": 4.386, "dielectric_dependent_pbe0_with_vibrations": 4.232}, "cations": {"Hf": {"anions_around": 6.368, "median_bond_angstrom": 2.141}}, "largest_force_left_ev_angstrom": 0.032, "structure_from_learned_potential": {"lattice_angstrom": [[10.953, 0.0, 0.0], [0.0, 10.953, 0.0], [0.0, 0.0, 10.953]], "sites_fractional": [["Hf", 0.5443, 0.0393, 0.1111], ["O", 0.2936, 0.6489, 0.3855], ["O", 0.1912, 0.2725, 0.6574], ["Hf", 0.8426, 0.3986, 0.947], ["Hf", 0.6736, 0.9516, 0.4225], ["N", 0.1238, 0.3935, 0.3754], ["N", 0.7747, 0.8225, 0.8233], ["Hf", 0.7039, 0.4741, 0.3665], ["N", 0.3862, 0.4458, 0.262], ["O", 0.4601, 0.6888, 0.1505], ["O", 0.4136, 0.9244, 0.1626], ["O", 0.5225, 0.8444, 0.4499], ["O", 0.0124, 0.8338, 0.7774], ["N", 0.9465, 0.1545, 0.442], ["Hf", 0.0065, 0.218, 0.7773], ["Hf", 0.0999, 0.2446, 0.4852], ["Hf", 0.1031, 0.5409, 0.978], ["O", 0.2053, 0.8858, 0.4098], ["Hf", 0.7999, 0.9699, 0.1636], ["Hf", 0.3486, 0.8096, 0.0272], ["O", 0.0516, 0.3869, 0.8592], ["Hf", 0.37, 0.215, 0.6564], ["Hf", 0.6396, 0.6939, 0.1662], ["O", 0.2768, 0.6421, 0.0239], ["N", 0.4194, 0.1849, 0.1802], ["O", 0.3722, 0.0271, 0.6643], ["O", 0.7013, 0.0669, 0.0118], ["Hf", 0.3791, 0.4728, 0.4549], ["N", 0.389, 0.2875, 0.486], ["O", 0.2956, 0.8688, 0.8564], ["O", 0.647, 0.8723, 0.1268], ["O", 0.1614, 0.4905, 0.1598], ["Hf", 0.2383, 0.3196, 0.2412], ["Hf", 0.868, 0.7356, 0.9653], ["N", 0.2712, 0.5428, 0.5942], ["Hf", 0.7959, 0.2005, 0.3366], ["N", 0.5022, 0.7814, 0.6833], ["N", 0.4852, 0.5511, 0.8111], ["Hf", 0.0184, 0.9822, 0.4304], ["Hf", 0.1315, 0.4658, 0.6975], ["O", 0.4063, 0.3614, 0.0192], ["Hf", 0.6094, 0.6967, 0.5404], ["Hf", 0.5325, 0.37, 0.1581], ["Hf", 0.0317, 0.1032, 0.0608], ["Hf", 0.791, 0.0084, 0.8624], ["O", 0.0385, 0.6798, 0.3029], ["Hf", 0.88, 0.7533, 0.6738], ["N", 0.8737, 0.5482, 0.4302], ["N", 0.6476, 0.1145, 0.5009], ["Hf", 0.9914, 0.4837, 0.2768], ["Hf", 0.8575, 0.7318, 0.3744], ["Hf", 0.0434, 0.8136, 0.1681], ["Hf", 0.5088, 0.3803, 0.8643], ["N", 0.6522, 0.0634, 0.2679], ["O", 0.7465, 0.3485, 0.5253], ["O", 0.5487, 0.5273, 0.4859], ["O", 0.1936, 0.1609, 0.3371], ["N", 0.2378, 0.7947, 0.6281], ["N", 0.1925, 0.5825, 0.8223], ["O", 0.1113, 0.0385, 0.5938], ["O", 0.6494, 0.5084, 0.1898], ["O", 0.0695, 0.9838, 0.2428], ["N", 0.7336, 0.6188, 0.6721], ["O", 0.0487, 0.713, 0.0188], ["N", 0.6222, 0.3076, 0.3109], ["O", 0.943, 0.4698, 0.0885], ["O", 0.8503, 0.3674, 0.2858], ["Hf", 0.5047, 0.1798, 0.3729], ["N", 0.6789, 0.6858, 0.3519], ["O", 0.3886, 0.031, 0.3985], ["Hf", 0.3173, 0.1868, 0.9989], ["O", 0.9911, 0.3459, 0.6198], ["O", 0.6311, 0.0421, 0.7655], ["O", 0.9889, 0.8043, 0.5135], ["O", 0.2163, 0.0344, 0.071], ["O", 0.545, 0.2769, 0.7109], ["O", 0.4449, 0.0611, 0.9458], ["O", 0.655, 0.3668, 0.9854], ["O", 0.117, 0.0927, 0.8586], ["O", 0.9115, 0.5766, 0.8811], ["O", 0.2258, 0.8041, 0.1803], ["O", 0.7039, 0.6467, 0.9906], ["Hf", 0.4841, 0.9393, 0.7989], ["Hf", 0.1523, 0.934, 0.7443], ["O", 0.8881, 0.1383, 0.1825], ["N", 0.8606, 0.115, 0.7279], ["O", 0.3483, 0.2689, 0.8311], ["N", 0.9319, 0.9383, 0.0252], ["Hf", 0.7104, 0.2039, 0.6542], ["O", 0.0096, 0.5967, 0.631], ["Hf", 0.304, 0.608, 0.2063], ["Hf", 0.363, 0.898, 0.5232], ["Hf", 0.3343, 0.6543, 0.736], ["Hf", 0.1522, 0.6944, 0.5008], ["N", 0.8513, 0.9266, 0.3445], ["O", 0.5137, 0.8117, 0.9303], ["O", 0.8513, 0.7494, 0.168], ["O", 0.1608, 0.2567, 0.0844], ["Hf", 0.6184, 0.6835, 0.8241], ["O", 0.9216, 0.2201, 0.9512], ["O", 0.7975, 0.363, 0.7676], ["Hf", 0.2659, 0.9957, 0.2557], ["Hf", 0.8492, 0.4728, 0.6145], ["O", 0.7587, 0.8204, 0.5427]]}, "structure_after_r2scan": {"lattice_angstrom": [[10.837, 0.109, 0.079], [0.109, 10.943, 0.031], [0.079, 0.031, 11.104]], "sites_fractional": [["Hf", 0.5407, 0.0391, 0.1098], ["O", 0.2876, 0.6416, 0.3828], ["O", 0.1933, 0.2726, 0.6592], ["Hf", 0.8454, 0.4047, 0.9477], ["Hf", 0.6661, 0.9506, 0.4236], ["N", 0.1275, 0.3923, 0.3765], ["N", 0.7767, 0.8206, 0.8258], ["Hf", 0.7012, 0.4727, 0.3683], ["N", 0.3884, 0.4435, 0.2619], ["O", 0.4597, 0.6862, 0.1483], ["O", 0.4115, 0.922, 0.1567], ["O", 0.5147, 0.8443, 0.4625], ["O", 0.012, 0.843, 0.7671], ["N", 0.9496, 0.155, 0.4445], ["Hf", 0.0027, 0.2244, 0.7782], ["Hf", 0.1068, 0.2413, 0.4867], ["Hf", 0.1068, 0.5398, 0.9771], ["O", 0.2051, 0.886, 0.4036], ["Hf", 0.7975, 0.9673, 0.1648], ["Hf", 0.3486, 0.8066, 0.0241], ["O", 0.055, 0.389, 0.8611], ["Hf", 0.3747, 0.2176, 0.6606], ["Hf", 0.6388, 0.6943, 0.1692], ["O", 0.2791, 0.6381, 0.0221], ["N", 0.4135, 0.1842, 0.1789], ["O", 0.3735, 0.0304, 0.6678], ["O", 0.6997, 0.0663, 0.0126], ["Hf", 0.3765, 0.4719, 0.4537], ["N", 0.3871, 0.2862, 0.4895], ["O", 0.2944, 0.8603, 0.8521], ["O", 0.6461, 0.8716, 0.1249], ["O", 0.1623, 0.4888, 0.1604], ["Hf", 0.2404, 0.3179, 0.2372], ["Hf", 0.8665, 0.7349, 0.9685], ["N", 0.2727, 0.5461, 0.5966], ["Hf", 0.7994, 0.1965, 0.3365], ["N", 0.509, 0.7795, 0.6929], ["N", 0.4841, 0.552, 0.8153], ["Hf", 0.0185, 0.9819, 0.4268], ["Hf", 0.1332, 0.4668, 0.6981], ["O", 0.4064, 0.3601, 0.0216], ["Hf", 0.6081, 0.6955, 0.5458], ["Hf", 0.5376, 0.3708, 0.1569], ["Hf", 0.0286, 0.1039, 0.0587], ["Hf", 0.7946, 0.007, 0.8646], ["O", 0.0356, 0.6789, 0.3004], ["Hf", 0.8798, 0.7535, 0.6731], ["N", 0.8709, 0.5479, 0.4306], ["N", 0.6434, 0.114, 0.5024], ["Hf", 0.9925, 0.4823, 0.2783], ["Hf", 0.8561, 0.7328, 0.3753], ["Hf", 0.0448, 0.8114, 0.1659], ["Hf", 0.5076, 0.381, 0.8668], ["N", 0.6463, 0.0599, 0.2684], ["O", 0.7437, 0.3481, 0.5277], ["O", 0.546, 0.5285, 0.4862], ["O", 0.1929, 0.1591, 0.333], ["N", 0.2404, 0.7964, 0.624], ["N", 0.1913, 0.5833, 0.8207], ["O", 0.1282, 0.037, 0.5828], ["O", 0.6506, 0.5083, 0.1935], ["O", 0.0667, 0.9815, 0.2396], ["N", 0.7342, 0.6181, 0.6748], ["O", 0.0492, 0.7116, 0.0198], ["N", 0.624, 0.3054, 0.3087], ["O", 0.9414, 0.4705, 0.0904], ["O", 0.8546, 0.3645, 0.2923], ["Hf", 0.5026, 0.1816, 0.3726], ["N", 0.6758, 0.6891, 0.3529], ["O", 0.3905, 0.0309, 0.3885], ["Hf", 0.3136, 0.1884, 0.9951], ["O", 0.9937, 0.346, 0.6191], ["O", 0.6334, 0.0428, 0.7669], ["O", 0.9882, 0.8047, 0.5122], ["O", 0.2136, 0.0325, 0.0674], ["O", 0.5484, 0.279, 0.7143], ["O", 0.4411, 0.0602, 0.9448], ["O", 0.6554, 0.3728, 0.9849], ["O", 0.119, 0.0959, 0.8538], ["O", 0.9156, 0.579, 0.8832], ["O", 0.2267, 0.7998, 0.1785], ["O", 0.7054, 0.6453, 0.9948], ["Hf", 0.4871, 0.9384, 0.7986], ["Hf", 0.1541, 0.9394, 0.7419], ["O", 0.8858, 0.1369, 0.1818], ["N", 0.8648, 0.1124, 0.7284], ["O", 0.3461, 0.2756, 0.8321], ["N", 0.9314, 0.9391, 0.0225], ["Hf", 0.7117, 0.1998, 0.652], ["O", 0.0082, 0.5969, 0.6305], ["Hf", 0.3031, 0.6061, 0.2047], ["Hf", 0.352, 0.9118, 0.521], ["Hf", 0.3337, 0.659, 0.7374], ["Hf", 0.1539, 0.6945, 0.5036], ["N", 0.8479, 0.9312, 0.3479], ["O", 0.5155, 0.8134, 0.9324], ["O", 0.8503, 0.7565, 0.1712], ["O", 0.1575, 0.2558, 0.0854], ["Hf", 0.619, 0.6802, 0.8272], ["O", 0.9207, 0.2227, 0.952], ["O", 0.8082, 0.362, 0.7696], ["Hf", 0.2647, 0.9957, 0.2505], ["Hf", 0.8483, 0.4705, 0.6116], ["O", 0.7559, 0.8176, 0.5422]]}, "notes_on_the_results": {"known_limit": "Against 12 measured cases on GaN and SiC, ten of this method's conduction edges were within about 0.8 eV, as often high as low. MgO's was about 3 eV too low, and that of an oxide of Al and Ti 1.5 eV too high. So a change in the barrier for electrons between insulators was no better than predicting none. "}, "run_times": ["r²SCAN and HSE06 on the channel's crystal in our DFT code (4 atoms): 11 s on 16 vCPUs (Intel Xeon).", "melt, quench and vibrations of the glass with PET-MAD, 6 runs (104 atoms): 945 to 2,884 s each on 4 vCPUs (AMD EPYC, Intel Xeon).", "r²SCAN relaxation of the glass in our DFT code, 6 runs (104 atoms): 218 to 362 s each on 16 vCPUs (AMD EPYC, Intel Xeon).", "levels of the glass in our DFT code, once with HSE06 and twice with dielectric-dependent PBE0, 6 runs (104 atoms): 527 to 971 s each on 16 vCPUs (AMD EPYC, Intel Xeon).", "melt and quench of the insulator on the channel with PET-MAD, 10 runs (285 atoms): 756 to 2,100 s each on 16 vCPUs (AMD EPYC, Intel Xeon).", "r²SCAN relaxation of the stack in our DFT code, 10 runs (375 atoms): 430 to 848 s each on 16 vCPUs (AMD EPYC, Intel Xeon)."]}